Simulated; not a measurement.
{"formula": "BaVTeO6", "space_group": "P-31c", "property": "electric field gradients and quadrupole couplings", "method": {"name": "r²SCAN", "program": "dft", "known_error": "In our tests on 74 crystals, none a known magnet or with a U, 83 quadrupole couplings lay typically 10% from the measured ones, but small ones can be far off, and in four salts with nearly degenerate d orbitals Fe's Mössbauer splittings were mostly 1.6 to 3 times too large."}, "notes": ["The gradients are for atoms at rest. Vzz is the tensor's principal value of largest size. A coupling is the size of eQVzz/h, for the isotope's tabulated quadrupole moment Q (Stone, IAEA, INDC(NDS)-0833, 2021).", "Spin–orbit coupling is left out, which can move the gradients at and beside Te. In our tests it moved some heavy elements' by next to nothing, and Bi's in Bi₂Se₃ by over half.", "The gradients are those of the magnetic state, whose order, uneven filling of the orbitals or slight distortion can give a site a gradient or an asymmetry that the structure's symmetry forbids. Where it makes a site's atoms differ, the largest is given. An NQR line leaves out the hyperfine field of that order, which would split it.", "The remaining notes are on the crystal's structure and ground state.", "r²SCAN can choose the wrong magnetic order, or give one to a crystal that really has none."], "caution": "The crystal's structure or ground state is in some doubt; see the notes after the results.", "structure": {"cell": {"a": 5.203, "c": 11.444}, "sites": [["Ba", "2b", 0, 0, 0], ["V", "2c", "1/3", "2/3", 0.25], ["Te", "2d", "2/3", "1/3", 0.25], ["O", "12i", -0.0002, 0.3983, 0.654]], "relaxed_in": "r²SCAN", "starting_structure": "a calculated one from the Alexandria database"}, "values": {"sites": {"Ba": {"Vzz_1e21_V_per_m2": -7.4, "asymmetry": 0.02, "isotope": "137Ba", "quadrupole_coupling_size_MHz": 42.2, "highest_NQR_line_MHz": 21.1}, "V": {"Vzz_1e21_V_per_m2": -10.6, "asymmetry": 0.1, "Vzz_axis": "along c", "isotope": "51V", "quadrupole_coupling_size_MHz": 13.3, "highest_NQR_line_MHz": 2.85}, "Te": {"Vzz_1e21_V_per_m2": 1.38, "asymmetry": 0.41}, "O": {"Vzz_1e21_V_per_m2": 8.52, "asymmetry": 0.3, "isotope": "17O", "quadrupole_coupling_size_MHz": 5.27, "highest_NQR_line_MHz": 1.56}}}, "ground_state": {"method": "r²SCAN", "program": "dft", "energy_above_hull_meV_per_atom": 55, "magnetic_order": "antiferromagnetic"}, "notes_on_the_results": {"notes": ["By Löwdin's projections, V's d orbitals hold 3.16 electrons, and dxy + dx²−y² − (dxz + dyz)/2 − dz² is −0.56, with z along the axis of Vzz. These counts move charge from anions to cations, so they compare only between sites with like neighbours, and to about 0.03 electron. A positive imbalance makes Vzz more positive, but uneven p orbitals, which aren't counted, often outweigh it.", "The remaining notes are on the crystal's structure and ground state.", "Without a U, the gap in r²SCAN of a compound with moments on an open d shell can be several times too narrow."]}, "run_times": {"this_property": ["r²SCAN single point with electric field gradients (36 atoms, 96 k-points, spin-polarised): 45 s on 16 vCPUs (AMD EPYC).", "r²SCAN single point (36 atoms, 96 k-points, spin-polarised): 66 s on 16 vCPUs (AMD EPYC).", "Together these used 30 vCPU-minutes."]}}